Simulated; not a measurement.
{"formula": "MgNb4VO12", "space_group": "P1", "property": "Bader charges", "method": {"name": "r²SCAN+U (U = 1 eV on V), with Bader's analysis of the density", "program": "our DFT code", "known_error": "In our tests on over 100 crystals, our DFT code's and VASP's mean charges of an element differed by 0.01 e in the median, and by about 0.3 e at most, in perchlorates, where our DFT code's match a calculation with all the electrons."}, "notes": ["Sites are numbered by element in the order of the structure's list, and are given only where an element's atoms differ by 0.05 e or more.", "A Bader charge is not an oxidation state: in a salt it's usually smaller, and in an alloy it also counts how the atoms share the space.", "Our own script averages the atoms' charges, and gives any maximum of the density on a bond between two like atoms of a non-metal or metalloid to those atoms.", "The remaining notes are on the crystal's structure and ground state.", "In our tests on oxides, the gap in r²SCAN with a U missed measured ones by 0.5 eV on average, and was about as often too wide as too narrow.", "r²SCAN+U can choose the wrong magnetic order, or give one to a crystal that really has none."], "caution": "The crystal's structure or ground state is in some doubt; see the notes after the results.", "structure": {"cell": {"a": 5.144, "b": 5.516, "c": 7.707, "alpha": 84.37, "beta": 89.74, "gamma": 89.84}, "sites": [["Mg", "1a", 0, 0.0004, -0.0003], ["Nb", "1a", 0.0062, 0.4387, 0.7104], ["Nb", "1a", 0.0103, 0.4079, 0.2345], ["Nb", "1a", 0.5074, 0.9383, 0.7113], ["Nb", "1a", 0.5068, 0.9095, 0.2382], ["V", "1a", 0.5098, 0.5132, 0.0121], ["O", "1a", 0.118, 0.3952, 0.4576], ["O", "1a", 0.1957, 0.0817, 0.7796], ["O", "1a", 0.1991, 0.7046, 0.1333], ["O", "1a", 0.3088, 0.1957, 0.1355], ["O", "1a", 0.3182, 0.5809, 0.7799], ["O", "1a", 0.3958, 0.8981, 0.4614], ["O", "1a", 0.6402, 0.8704, 0.956], ["O", "1a", 0.6855, 0.5759, 0.2507], ["O", "1a", 0.7042, 0.2056, 0.6575], ["O", "1a", 0.8116, 0.7074, 0.6532], ["O", "1a", 0.8262, 0.0775, 0.2429], ["O", "1a", 0.8781, 0.3741, 0.9553]], "relaxed_in": "r²SCAN+U (U = 1 eV on V)", "starting_structure": "a calculated one from the Materials Project"}, "values": {"mean_charges_e": {"Mg": 1.76, "Nb": 2.85, "V": 1.65, "O": -1.23}, "charges_of_unlike_sites_e": {"Nb1": 2.87, "Nb2": 2.82, "Nb3": 2.88, "Nb4": 2.82, "O1": -1.1, "O2": -1.29, "O3": -1.35, "O4": -1.33, "O5": -1.24, "O6": -1.1, "O7": -1.37, "O8": -1.22, "O9": -1.11, "O10": -1.11, "O11": -1.24, "O12": -1.36}, "mean_basin_volumes_Å3": {"Mg": 4.8, "Nb": 9.3, "V": 9.4, "O": 13.8}}, "ground_state": {"method": "r²SCAN+U", "program": "our DFT code", "energy_above_hull_meV_per_atom": 65, "magnetic_order": "antiferromagnetic"}, "notes_on_the_results": {"notes": ["The remaining notes are on the crystal's structure and ground state.", "Learned potentials relaxed some other structures of this formula and put them higher, and DFT didn't calculate them, so one may still be lower."]}, "run_times": {"this_property": ["Our DFT code, r²SCAN+U single point with Bader charges (36 atoms, 96 k-points, spin-polarised): 3.6 min on 16 vCPUs (AMD EPYC)."]}}